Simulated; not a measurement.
{"material": "I4/mcm Mo₅Si₃(100) on P4/mmm BaNb₄O₆(001)", "family": "joints between two conductors", "design": {"substrate": "BaNb4O6", "film": "Mo5Si3", "fit": 1}, "method": "One abrupt interface between two stoichiometric slabs in vacuum, at 0 K, with the film strained to the substrate. Indices are on the axes of each space group's standard setting. Each crystal was relaxed beforehand in r²SCAN+rVV10 in VASP. The learned potential PET-MAD ranked its faces and endings, and with D3 chose the arrangement, and but for magnetic metals and some other magnets set the film's thinning and inner displacements and each slab's far face, which DFT holds as they are. r²SCAN+rVV10 in our DFT code (PAW, 480 eV, dipole correction) relaxed up to 6 Å on each side of the interface, and the same atoms of each slab alone, for up to three pairs of endings. The values are those of the pair with the highest work of separation less the cost of its two cuts, which is the potential's less what the bare slabs gain in DFT.", "check_against_measurements": {"summary": "The works were compared with published values for 30 pairs. The 6 pairs of solid elements, whose values rest on estimated surface energies, were 0.27 J/m² off (root mean square), but the 24 of a metal on a carbide, nitride or boride, mostly measured as liquid drops and then raised by 28% (the median by which the solid metals' calculated surface energies exceed their liquids' measured surface tensions), were 1.3 J/m² too high on average, and their differences hardly beat predicting none (1.15 against 1.26 J/m²). The work functions of 41 faces, nearly all of elements, were 0.31 eV off, and 0.11 eV too low on average. Works between other compounds, and the distance, are unchecked. About a fifth of the library was added after this comparison: most of its magnets, ordered alloys and semimetals, every crystal of over 24 atoms, and those with Pr, Nd or a noble gas.", "properties": {"work of separation": {"bar": "missed, with an error in a change of 1.18 J/m², against a bar of 0.45 and 1.44 for predicting no change", "least_change_taken_as_resolved": "1.45 J/m²"}, "contact potential": {"bar": "missed, with an error in a change of 0.41 eV, against a bar of 0.30 and 0.82 for predicting no change", "least_change_taken_as_resolved": "0.45 eV"}}}, "warnings": ["Nothing tests how far the two crystals would react in time, or whether this interface could be grown. Other faces, endings or oxygen contents can give very different values."], "substrate": {"formula": "BaNb4O6", "space_group": "P4/mmm", "lattice_lengths_A": [4.181, 4.181, 8.195], "face": "(001)", "cells_in_the_ending": 1, "outer_planes_before_relaxing": "NbO₂, Nb₂O at 2.1 Å", "on_the_relaxed_bare_face": "each element's outermost atom lies at a depth of 0.0 Å for O, 0.1 Å for Nb and 6.2 Å for Ba", "bare_work_function_eV": 3.16}, "film": {"formula": "Mo5Si3", "space_group": "I4/mcm", "lattice_lengths_A": [9.634, 9.634, 4.892], "face": "(100)", "cells_in_the_ending": 1, "outer_planes_before_relaxing": "Mo₂, Mo₂Si₂ at 0.7 Å, Mo₂ at 1.5 Å, Si₂ at 2.4 Å", "on_the_relaxed_bare_face": "each element's outermost atom lies at a depth of 0.0 Å for Mo and 0.3 Å for Si", "note": "The lattice lengths are the unstrained crystal's, and the bare levels the strained film's.", "bare_work_function_eV": 4.21}, "fit": "2 cells of Mo₅Si₃(100) on 5 of BaNb₄O₆(001), with [001] along [120], in 87.4 Å² and 206 atoms; the film is strained by −3.0% and −4.5% in the plane and +2.8% along its normal", "values": {"work_of_separation_J_per_m2": 2.26, "shortest_distance_across_A": 2.01, "contact_potential_eV": 1.05}, "standard_errors": {}, "definitions": {"work_of_separation_J_per_m2": "The energy to part the interface into two relaxed slabs, with the film still strained.", "shortest_distance_across_A": "The shortest distance between an atom of the substrate and one of the film.", "contact_potential_eV": "The film's work function less the substrate's, on the bare faces that join."}, "search": ["the learned potential PET-MAD, with D3's dispersion, relaxed 96 placings of 6 pairs of endings, and has a work of separation of 2.29 J/m² for this one", "BaNb₄O₆ ends, before relaxing and in one cell of its face, in NbO₂, Nb₂O at 2.1 Å", "Mo₅Si₃ ends, before relaxing and in one cell of its face, in Mo₂, Mo₂Si₂ at 0.7 Å, Mo₂ at 1.5 Å, Si₂ at 2.4 Å"], "other_endings": ["in the same DFT with BaNb₄O₆ ending in BaO, NbO₂ at 2.0 Å, which ranks 0.27 J/m² behind: contact potential +3.04 eV and work of separation 1.98 J/m², with a bare work function of 1.17 eV for BaNb₄O₆ and Mo–O nearest across (its joined cell's furthest atom, of Mo, moved 0.76 Å)", "in the same DFT with Mo₅Si₃ ending in Mo₂, Si₂ at 1.0 Å, Mo₂ at 1.9 Å, Mo₂Si₂ at 2.7 Å, which ranks 0.48 J/m² behind: contact potential +1.00 eV and work of separation 1.57 J/m², with a bare work function of 4.17 eV for Mo₅Si₃ and Mo–O nearest across (its joined cell's furthest atom, of Mo, moved 0.31 Å)"], "bonding": "shortest distance across 2.01 Å (Mo–O, the film's atom first); contacts within 1.17 times their covalent radii and 0.7 Å of both atoms' shortest: Mo–O 5.7 per nm² at 2.01–2.20 Å, Si–Nb 3.4 per nm² at 2.67–2.86 Å, Mo–Nb 8.0 per nm² at 2.71–3.48 Å", "structure": {"cell_A": [[4.181, 8.362, 0.0], [-8.362, 4.181, 0.0], [0.0, 0.0, 43.2]], "symbols": "Ba O O O Nb Nb Nb O Nb O O Ba O O O Nb Nb Nb O Nb O O Ba O O O Nb Nb Nb O Nb O O Ba O O O Nb Nb Nb O Nb O O Ba O O O Nb Nb Nb O Nb O O Ba O O O Nb Nb Nb O Nb O O Ba O O O Nb Nb Nb O Nb O O Ba O O O Nb Nb Nb O Nb O O Ba O O O Nb Nb Nb O Nb O O Ba O O O Nb Nb Nb O Nb O O Si Si Mo Mo Mo Mo Si Si Mo Mo Mo Mo Si Si Mo Mo Si Si Mo Mo Mo Mo Si Si Mo Mo Mo Mo Si Si Mo Mo Si Si Mo Mo Mo Mo Si Si Mo Mo Mo Mo Si Si Mo Mo Si Si Mo Mo Mo Mo Si Si Mo Mo Mo Mo Si Si Mo Mo Si Si Mo Mo Mo Mo Si Si Mo Mo Mo Mo Si Si Mo Mo Si Si Mo Mo Mo Mo Si Si Mo Mo Mo Mo Si Si Mo Mo", "substrate_atoms": 110, "positions_from_the_learned_potential_A": [[-4.18, 4.18, 6.65], [-2.1, 6.27, 6.54], [-4.18, 6.27, 8.49], [-2.09, 4.18, 8.49], [-2.09, 6.27, 8.58], [-4.18, 6.27, 10.62], [-2.09, 4.18, 10.62], [-4.18, 4.18, 10.59], [-2.09, 6.27, 12.63], [-4.18, 6.27, 12.72], [-2.09, 4.18, 12.72], [-4.18, 4.18, 14.71], [-2.09, 6.27, 14.71], [-4.18, 6.28, 16.72], [-2.07, 4.19, 16.73], [-2.1, 6.26, 16.81], [-4.17, 6.26, 18.85], [-2.08, 4.16, 18.85], [-4.17, 4.18, 18.73], [-2.04, 6.34, 21.24], [-4.14, 6.07, 20.95], [-2.2, 4.24, 21.0], [-4.18, 8.36, 6.65], [-2.1, 10.45, 6.54], [-4.18, 10.45, 8.49], [-2.09, 8.36, 8.49], [-2.09, 10.45, 8.58], [-4.18, 10.45, 10.62], [-2.09, 8.36, 10.62], [-4.18, 8.36, 10.59], [-2.09, 10.45, 12.63], [-4.18, 10.45, 12.72], [-2.09, 8.36, 12.72], [-4.18, 8.36, 14.71], [-2.09, 10.45, 14.71], [-4.19, 10.42, 16.64], [-2.08, 8.35, 16.71], [-2.09, 10.44, 16.76], [-4.15, 10.45, 18.75], [-2.09, 8.41, 18.81], [-4.18, 8.36, 18.88], [-2.08, 10.57, 20.79], [-4.17, 10.52, 20.78], [-2.02, 8.42, 20.91], [-8.36, 4.18, 6.65], [-6.28, 6.27, 6.54], [-0.0, 2.09, 8.49], [-6.27, 4.18, 8.49], [-6.27, 6.27, 8.58], [-0.0, 2.09, 10.62], [-6.27, 4.18, 10.62], [-4.18, 12.54, 10.59], [-6.27, 6.27, 12.63], [0.0, 2.09, 12.72], [-6.27, 4.18, 12.72], [0.0, 0.0, 14.71], [-6.27, 6.27, 14.71], [0.01, 2.11, 16.74], [-6.28, 4.19, 16.59], [-6.26, 6.29, 16.79], [-0.05, 2.08, 18.87], [-6.26, 4.14, 18.68], [4.18, 8.36, 18.72], [-6.28, 6.16, 21.27], [-0.0, 1.77, 20.96], [-6.23, 4.2, 20.68], [0.0, 4.18, 6.65], [2.09, 6.27, 6.54], [-0.0, 6.27, 8.49], [2.09, 4.18, 8.49], [2.09, 6.27, 8.58], [-0.0, 6.27, 10.62], [-6.27, 8.36, 10.62], [-0.0, 4.18, 10.59], [2.09, 6.27, 12.63], [0.0, 6.27, 12.72], [2.09, 4.18, 12.72], [0.0, 4.18, 14.71], [2.09, 6.27, 14.71], [-0.0, 6.26, 16.76], [2.07, 4.18, 16.74], [2.08, 6.26, 16.8], [0.07, 6.27, 18.87], [2.09, 4.18, 18.87], [-0.0, 4.18, 18.96], [2.19, 6.38, 21.03], [0.04, 6.4, 20.98], [2.0, 4.14, 20.93], [0.0, 8.36, 6.65], [-2.1, 2.09, 6.54], [-4.18, 2.09, 8.49], [2.09, 8.36, 8.49], [-2.09, 2.09, 8.58], [-0.0, 10.45, 10.62], [2.09, 8.36, 10.62], [-0.0, 8.36, 10.59], [-2.09, 2.09, 12.63], [0.0, 10.45, 12.72], [2.09, 8.36, 12.72], [0.0, 8.36, 14.71], [-2.09, 2.09, 14.71], [0.01, 10.45, 16.63], [2.09, 8.36, 16.7], [-2.07, 2.1, 16.8], [-0.02, 10.46, 18.74], [2.09, 8.37, 18.79], [-0.0, 8.37, 18.81], [-2.16, 2.11, 21.05], [-4.17, 2.16, 20.76], [2.08, 8.41, 20.93], [-3.24, 7.0, 36.66], [-4.91, 10.44, 36.66], [-1.11, 5.91, 35.95], [1.31, 7.32, 35.95], [-5.01, 5.27, 35.51], [-5.23, 7.99, 35.51], [-2.86, 4.18, 35.08], [0.98, 4.88, 35.08], [0.84, 2.34, 34.13], [-2.72, 6.73, 34.13], [-0.94, 4.53, 33.37], [0.1, 6.62, 33.37], [-5.12, 6.63, 33.35], [-4.08, 8.72, 33.35], [-1.67, 8.82, 32.61], [1.87, 4.43, 32.6], [2.04, 6.96, 31.71], [-1.84, 6.29, 31.71], [-4.19, 10.07, 31.17], [-3.98, 7.35, 31.17], [0.21, 5.26, 30.66], [-2.09, 3.8, 30.66], [-6.02, 8.39, 30.09], [-4.23, 4.85, 30.09], [-2.3, 6.51, 29.22], [0.41, 2.55, 29.22], [-4.08, 8.71, 28.43], [-5.12, 6.62, 28.44], [0.1, 6.62, 28.44], [-0.94, 4.53, 28.44], [1.46, 4.65, 27.67], [-1.26, 8.61, 27.66], [-3.2, 6.96, 26.77], [-4.94, 10.47, 26.76], [-1.07, 5.91, 26.26], [1.28, 7.33, 26.25], [-5.06, 5.28, 25.7], [-5.23, 8.02, 25.72], [-2.92, 4.24, 25.22], [0.96, 4.95, 25.19], [0.82, 2.33, 24.33], [-2.68, 6.73, 24.25], [-0.97, 4.55, 23.61], [0.13, 6.57, 23.06], [-5.06, 6.62, 23.56], [-4.09, 8.74, 23.45], [-1.68, 8.78, 22.9], [1.89, 4.35, 22.93], [-5.33, 2.82, 36.66], [-7.0, 6.26, 36.66], [-3.2, 1.73, 35.95], [-0.78, 3.14, 35.95], [-2.92, 9.45, 35.51], [-7.32, 3.81, 35.51], [-0.77, 8.36, 35.08], [-1.11, 0.7, 35.08], [2.93, 6.52, 34.13], [-4.81, 2.55, 34.13], [1.15, 8.71, 33.37], [-1.99, 2.44, 33.37], [-3.03, 10.81, 33.35], [-6.17, 4.54, 33.35], [-3.76, 4.64, 32.61], [-0.22, 0.25, 32.6], [-0.05, 2.78, 31.71], [-3.93, 2.1, 31.71], [-6.28, 5.89, 31.17], [-6.07, 3.17, 31.17], [-1.88, 1.08, 30.66], [-0.0, 7.98, 30.66], [-8.11, 4.21, 30.09], [-2.14, 9.03, 30.09], [-4.39, 2.33, 29.22], [2.5, 6.73, 29.22], [-6.17, 4.53, 28.43], [-3.03, 10.8, 28.44], [-1.99, 2.44, 28.44], [1.15, 8.71, 28.44], [-0.63, 0.45, 27.68], [-3.34, 4.42, 27.7], [-5.27, 2.78, 26.78], [-7.07, 6.28, 26.81], [-3.16, 1.69, 26.25], [-0.84, 3.18, 26.27], [-2.91, 9.45, 25.69], [-7.31, 3.79, 25.7], [-0.73, 8.31, 25.18], [-1.11, 0.63, 25.21], [2.9, 6.56, 24.22], [-4.81, 2.53, 24.27], [1.16, 8.66, 23.51], [-2.05, 2.45, 23.72], [-3.08, 10.86, 23.41], [-6.11, 4.54, 23.45], [-3.68, 4.68, 22.69], [-0.18, 0.55, 22.78]], "relaxed_positions_A": [[-4.18, 4.18, 6.65], [-2.1, 6.27, 6.54], [-4.18, 6.27, 8.49], [-2.09, 4.18, 8.49], [-2.09, 6.27, 8.58], [-4.18, 6.27, 10.62], [-2.09, 4.18, 10.62], [-4.18, 4.18, 10.59], [-2.09, 6.27, 12.63], [-4.18, 6.27, 12.72], [-2.09, 4.18, 12.72], [-4.18, 4.18, 14.71], [-2.09, 6.27, 14.71], [-4.18, 6.29, 16.67], [-2.08, 4.18, 16.74], [-2.09, 6.26, 16.82], [-4.18, 6.28, 18.79], [-2.09, 4.18, 18.86], [-4.17, 4.19, 18.77], [-2.06, 6.33, 21.19], [-4.14, 6.28, 20.82], [-2.34, 4.22, 20.95], [-4.18, 8.36, 6.65], [-2.1, 10.45, 6.54], [-4.18, 10.45, 8.49], [-2.09, 8.36, 8.49], [-2.09, 10.45, 8.58], [-4.18, 10.45, 10.62], [-2.09, 8.36, 10.62], [-4.18, 8.36, 10.59], [-2.09, 10.45, 12.63], [-4.18, 10.45, 12.72], [-2.09, 8.36, 12.72], [-4.18, 8.36, 14.71], [-2.09, 10.45, 14.71], [-4.19, 10.43, 16.66], [-2.07, 8.35, 16.71], [-2.09, 10.44, 16.78], [-4.18, 10.45, 18.76], [-2.09, 8.37, 18.81], [-4.19, 8.36, 18.87], [-2.1, 10.56, 20.85], [-4.18, 10.51, 20.81], [-2.0, 8.41, 20.89], [-8.36, 4.18, 6.65], [-6.28, 6.27, 6.54], [-0.0, 2.09, 8.49], [-6.27, 4.18, 8.49], [-6.27, 6.27, 8.58], [-0.0, 2.09, 10.62], [-6.27, 4.18, 10.62], [-4.18, 12.54, 10.59], [-6.27, 6.27, 12.63], [0.0, 2.09, 12.72], [-6.27, 4.18, 12.72], [0.0, 0.0, 14.71], [-6.27, 6.27, 14.71], [-0.0, 2.1, 16.75], [-6.28, 4.19, 16.6], [-6.28, 6.29, 16.8], [-0.02, 2.08, 18.89], [-6.27, 4.18, 18.69], [4.18, 8.36, 18.78], [-6.2, 6.15, 21.18], [0.03, 1.74, 20.95], [-6.18, 4.18, 20.71], [0.0, 4.18, 6.65], [2.09, 6.27, 6.54], [-0.0, 6.27, 8.49], [2.09, 4.18, 8.49], [2.09, 6.27, 8.58], [-0.0, 6.27, 10.62], [-6.27, 8.36, 10.62], [-0.0, 4.18, 10.59], [2.09, 6.27, 12.63], [0.0, 6.27, 12.72], [2.09, 4.18, 12.72], [0.0, 4.18, 14.71], [2.09, 6.27, 14.71], [-0.0, 6.26, 16.76], [2.06, 4.18, 16.74], [2.08, 6.27, 16.82], [0.01, 6.26, 18.89], [2.08, 4.16, 18.86], [-0.01, 4.17, 18.98], [2.19, 6.36, 21.13], [0.04, 6.33, 21.0], [2.03, 4.14, 20.93], [0.0, 8.36, 6.65], [-2.1, 2.09, 6.54], [-4.18, 2.09, 8.49], [2.09, 8.36, 8.49], [-2.09, 2.09, 8.58], [-0.0, 10.45, 10.62], [2.09, 8.36, 10.62], [-0.0, 8.36, 10.59], [-2.09, 2.09, 12.63], [0.0, 10.45, 12.72], [2.09, 8.36, 12.72], [0.0, 8.36, 14.71], [-2.09, 2.09, 14.71], [0.01, 10.45, 16.65], [2.09, 8.36, 16.69], [-2.08, 2.09, 16.81], [0.01, 10.46, 18.76], [2.09, 8.37, 18.8], [-0.0, 8.36, 18.84], [-2.18, 2.08, 21.06], [-4.19, 2.11, 20.79], [2.1, 8.38, 20.88], [-3.17, 6.9, 36.75], [-4.84, 10.34, 36.75], [-1.05, 5.81, 36.04], [1.38, 7.22, 36.04], [-4.95, 5.17, 35.6], [-5.17, 7.89, 35.6], [-2.8, 4.08, 35.17], [1.04, 4.78, 35.17], [0.9, 2.24, 34.22], [-2.66, 6.63, 34.22], [-0.88, 4.43, 33.46], [0.16, 6.52, 33.46], [-5.06, 6.53, 33.44], [-4.01, 8.62, 33.44], [-1.61, 8.72, 32.7], [1.94, 4.33, 32.69], [2.1, 6.86, 31.8], [-1.77, 6.19, 31.8], [-4.12, 9.97, 31.26], [-3.91, 7.25, 31.26], [0.27, 5.16, 30.75], [-2.03, 3.7, 30.75], [-5.95, 8.29, 30.18], [-4.17, 4.75, 30.18], [-2.24, 6.41, 29.31], [0.48, 2.45, 29.31], [-4.02, 8.61, 28.52], [-5.06, 6.52, 28.53], [0.17, 6.52, 28.53], [-0.88, 4.43, 28.53], [1.53, 4.54, 27.73], [-1.2, 8.51, 27.72], [-3.15, 6.85, 26.83], [-4.88, 10.36, 26.82], [-1.0, 5.79, 26.33], [1.34, 7.25, 26.32], [-4.98, 5.17, 25.74], [-5.17, 7.91, 25.75], [-2.82, 4.13, 25.3], [1.07, 4.89, 25.26], [0.88, 2.2, 24.36], [-2.62, 6.59, 24.25], [-0.8, 4.42, 23.71], [0.16, 6.48, 23.12], [-4.98, 6.49, 23.53], [-4.04, 8.65, 23.52], [-1.65, 8.69, 22.89], [1.91, 4.23, 22.93], [-5.26, 2.72, 36.75], [-6.93, 6.16, 36.75], [-3.14, 1.63, 36.04], [-0.72, 3.04, 36.04], [-2.86, 9.35, 35.6], [-7.26, 3.71, 35.6], [-0.71, 8.26, 35.17], [-1.05, 0.6, 35.17], [2.99, 6.42, 34.22], [-4.75, 2.45, 34.22], [1.21, 8.61, 33.46], [-1.93, 2.34, 33.46], [-2.97, 10.71, 33.44], [-6.11, 4.44, 33.44], [-3.7, 4.54, 32.7], [-0.15, 0.15, 32.69], [0.01, 2.68, 31.8], [-3.87, 2.01, 31.8], [-6.21, 5.79, 31.26], [-6.0, 3.07, 31.26], [-1.82, 0.98, 30.75], [0.06, 7.88, 30.75], [-8.04, 4.11, 30.18], [-2.08, 8.93, 30.18], [-4.33, 2.23, 29.31], [2.57, 6.63, 29.31], [-6.11, 4.43, 28.52], [-2.97, 10.7, 28.53], [-1.93, 2.34, 28.53], [1.21, 8.62, 28.53], [-0.56, 0.35, 27.72], [-3.29, 4.32, 27.75], [-5.23, 2.7, 26.86], [-6.99, 6.18, 26.88], [-3.11, 1.61, 26.32], [-0.77, 3.06, 26.33], [-2.82, 9.33, 25.73], [-7.27, 3.7, 25.75], [-0.71, 8.14, 25.22], [-1.07, 0.52, 25.22], [2.95, 6.48, 24.25], [-4.75, 2.4, 24.36], [1.12, 8.6, 23.57], [-1.97, 2.33, 23.75], [-3.02, 10.78, 23.43], [-5.99, 4.41, 23.44], [-3.44, 4.41, 22.8], [-0.09, 0.5, 22.77]], "largest_force_eV_per_A": 0.065}, "run_times": ["structure search with the learned potential PET-MAD and D3 (206 atoms): 610 s on 16 vCPUs (AMD EPYC).", "r²SCAN+rVV10 relaxation of a slab in our DFT code, 7 runs (96 to 206 atoms): 59 to 2,754 s each on 16 vCPUs (AMD EPYC, Intel Xeon).", "r²SCAN+rVV10 single point of a slab in our DFT code, 3 runs (206 atoms): 277 to 406 s each on 60 vCPUs (AMD EPYC, Intel Xeon).", "r²SCAN+rVV10 single point of a slab in our DFT code, 4 runs (96 to 110 atoms): 52 to 252 s each on 16 vCPUs (AMD EPYC, Intel Xeon)."]}